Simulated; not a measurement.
{"formula": "BaMn2Sb2", "space_group": "I4/mmm", "property": "sound speeds, the Debye temperature, and rough estimates of the thermal conductivity", "method": {"name": "Christoffel's equation for sound, starting from the crystal as relaxed in LDA", "program": "dft", "run_in": "LDA", "by_quantity": ["Debye temperature, longitudinal speed of sound, transverse speed of sound: LDA, from the elastic constants"], "in_general": "The elastic constants, from strained cells in the ground state's own method, give the speeds and the Debye temperature. Cahill's model gives the conductivity of a glass, and Slack's formula a rough one for the crystal, with no scattering calculated and the anharmonicity guessed from Poisson's ratio. In our test on 51 measured crystals, with r²SCAN's elastic constants, Slack's was typically off by a factor of 2.6, either way. The ground state's own program gives the stresses. Our own scripts fit the elastic constants to them, and apply the published formulas."}, "caution": "Some of these results are doubtful; see the notes after them.", "values": {"longitudinal_sound_speed_of_a_polycrystal_in_km/s": 3.42, "shear_sound_speed_of_a_polycrystal_in_km/s": 1.81, "Debye_mean_of_the_sound_speeds_in_km/s": 2.02, "highest_sound_speed_in_any_direction_in_km/s": 3.6, "lowest_sound_speed_in_any_direction_in_km/s": 1.46, "acoustic_impedance_of_a_polycrystal_in_MRayl": 23.3, "Debye_temperature_from_the_elastic_constants_in_K": 209, "least_lattice_thermal_conductivity_at_300_K_by_Cahill's_model_in_W/(m_K)": 0.46, "lattice_thermal_conductivity_at_300_K_by_Slack's_formula_in_W/(m_K)": null}, "structure": {"cell": {"a": 4.215, "c": 13.457}, "sites": [["Ba", "2a", 0, 0, 0], ["Mn", "4d", 0, 0.5, 0.25], ["Sb", "4e", 0, 0, 0.362]], "relaxed_in": "LDA", "starting_structure": "a calculated one from the Materials Project"}, "notes_on_the_results": {"notes": ["Sound, from the elastic constants by the DFT code's LDA: in a polycrystal 3.42 km/s lengthwise and 1.81 in shear, from a bulk modulus of 49.6 GPa, a shear modulus of 22.4 GPa and a density of 6.81 g/cm³. Its acoustic impedance is 23.3 MRayl.", "The three waves' speeds in km/s are 3.60, 2.11 and 1.90 along a; 2.89, 1.90 and 1.90 along c. Over all directions they range from 1.46 to 3.60.", "Debye temperature: 209 K, from a mean speed of 2.02 km/s, which is over the single crystal's directions and weights the slowest waves most.", "Cahill's model gives 0.46 W/(m K) at 300 K for the conductivity that its lattice would have as a glass, which is roughly the least that it could have.", "In LDA it is a metal, whose electrons carry and scatter heat, so Slack's estimate is left out.", "A strain moves atoms by up to 0.06 Å, so a constant may depend on the strain's size."]}, "run_times": {"this_calculation": ["LDA relaxation in a fixed cell for the elastic constants, 5 runs (5 atoms, 16×16×16 k-mesh, spin-polarised): from 27 s (1 step) to 10 min (5 steps) on 16 vCPUs, summing to 22 min.", "LDA single point for the elastic constants (5 atoms, 16×16×16 k-mesh, spin-polarised): 73 s on 16 vCPUs (Intel Xeon).", "Together these used 6.2 vCPU-hours."]}}